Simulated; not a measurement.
{"formula": "PbTeO3", "space_group": "P4_1", "property": "point defect", "of": {"defect": "Sb on Te's site"}, "method": {"name": "r²SCAN supercell at one k-point, searched from several starting structures in PBEsol, relaxed in VASP, given its energies by single points in our DFT code, corrected for its size, and set against HSE06's band edges", "program": "VASP 6.6.1 for the supercells' structures, with our DFT code for their energies, our DFT code for the band edges and the permittivity, and pydefect 0.10.1 for the correction", "known_error": "Twenty donors' levels were 0.15 eV from measured ones on average, but the seven deeper than 0.1 eV were 0.4 off and the worst 1.4; formation energies were 0.5 eV off for Schottky and Frenkel pairs, nearly all in halides, and a like calculation of neutral oxygen vacancies was 0.8 eV off. All those tests but the oxygen vacancies' had VASP's energies for the supercells, and not our DFT code's. The cells weren't relaxed again in our DFT code, which would usually change the energies only slightly."}, "notes": ["Charges from +3 to −1 were calculated, in a supercell of 80 atoms whose images lie 10.7 Å apart. There, at one mean-value k-point, away from Γ, VASP relaxed 14 defect structures with PBEsol, and then, with r²SCAN, the best at each charge that the defect held. A relaxation stops, often at its first step in the second functional, once it is predicted to gain under 4 meV more in the first or 8 meV in the second, and that gain is counted. One that runs out of steps may have up to 50 meV left. The size correction (after Kumagai and Oba) uses a static permittivity of 22 to 28 by axis.", "The remaining notes are on the crystal's structure and ground state.", "The gap in r²SCAN is typically 20 to 30% too narrow, by our tests.", "With spin–orbit coupling a gap in r²SCAN is usually too narrow, so it needn't be nearer the real one than the gap without."], "caution": "Some of these results are doubtful; see the notes after them.", "structure": {"cell": {"a": 5.363, "c": 11.998}, "sites": [["Pb", "4a", 0.2442, 0.2441, 0], ["Te", "4a", 0.2497, 0.2562, 0.4913], ["O", "4a", 0.018, 0.6143, 0.3387], ["O", "4a", 0.0634, 0.8801, 0.9521], ["O", "4a", 0.1215, 0.4773, 0.5976]], "relaxed_in": "r²SCAN", "starting_structure": "a calculated one from the Materials Project"}, "values": {"host_band_gap_eV": 3.82, "stable_charges": [3, 1, -1], "transition_levels": [{"charges": "+3/+1", "above_valence_band_eV": 0.56, "below_conduction_band_eV": 3.26}, {"charges": "+1/-1", "above_valence_band_eV": 1.51, "below_conduction_band_eV": 2.31}], "formation_energy_with_fermi_level_at_valence_band_top_eV": {"+3": -1.19, "+2": -0.1, "+1": -0.07, "-1": 2.95}, "formation_energy_with_fermi_level_in_mid_gap_eV": 1.04, "growth_for_these_energies": {"favours_the_defect": "most", "chemical_potentials_from_elements_at_0_K_eV": {"Sb": -1.44, "Te": -0.08}, "in_equilibrium_with": ["solid PbTe from the Materials Project", "solid Pb₁₄Sb₁₀O₃₉ (structure by analogy)", "solid PbSb₂O₆ from the Materials Project"]}}, "ground_state": {"method": "r²SCAN", "program": "our DFT code", "energy_above_hull_meV_per_atom": 0, "magnetic_order": "none"}, "notes_on_the_results": {"notes": ["Aligned by the mean electrostatic potential, HSE06's valence-band top lies 0.46 eV below r²SCAN's, and its conduction-band bottom 0.20 eV above r²SCAN's, whose gap is 3.16 eV with the supercell's settings. These values leave out spin–orbit coupling, which narrows the ground state's gap by 0.19 eV. Unless it is said below, a deep level stays put while those edges move, so its depth changes by that edge's shift.", "The formation energies and levels are from single points in our DFT code with r²SCAN, at the same k-point, on the structures that VASP relaxed: the perfect cell's and the defect's at charges of +3, +2, +1, 0 and −1, and also as the trapped hole distorts it. The elements' energies are our DFT code's too, as the chemical potentials are. The structures, the spins, the orbitals that decide which states count and the relaxation that follows a capture are VASP's. So are r²SCAN's own gap and band edges above, and the energy by which the perfect crystal traps a carrier, which therefore compares only roughly with the energies here.", "The level (+3/+1) takes more than one electron at once (negative U), and there the charge +2 lies 0.53 eV higher. The level (+1/−1) takes more than one electron at once (negative U), and there the charge 0 lies 0.30 eV higher with its hole self-trapped (and its self-interaction taken out).", "At a charge of −1, it has 3 O at 1.97 Å, where Te had 3 O at 1.88 Å. At a charge of +1, it has 5 O at 1.90 to 2.09 Å, where Te had 3 O at 1.88 Å, and lies 0.4 Å off the site, and 2 O atoms have moved 0.9 Å towards the defect's site. At a charge of +3, it has 5 O at 1.88 to 2.10 Å, where Te had 3 O at 1.88 Å, and lies 0.7 Å off the site, and 2 O atoms have moved 1.1 to 1.3 Å off their sites.", "The following capture's numbers are only for information, and aren't settled, since one of its two states is never stable. At a charge of 0 the defect can capture an electron from the conduction-band bottom, which frees 2.61 eV. The atoms then move, by 6.1 amu^½ Å in mass-weighted distance, and give 1.00 eV to phonons, so the emission peaks at 1.61 eV. Of that relaxation, 0.27 eV is the correction for the cell's size, mostly for the ions' polarisation beyond it. The motion and its forces are only those within the cell. By the forces that set off that motion, the phonons' mean energy is 51 meV, and so the Huang–Rhys factor is 20. That makes the band 0.53 eV wide at half its height in the cold, and 0.61 eV at 300 K. The two states' parabolas cross 0.65 eV up, which is the classical barrier to capture without light. Any error in HSE06's gap passes into these energies. This capture is at the level (0/−1), 1.21 eV above the valence-band top and 2.61 eV below the conduction-band bottom. That isn't among the levels above, since the state at a charge of 0 misses being stable by 0.30 eV where it comes nearest. In that state the hole traps itself. 32% of its orbital is on one Sb, with 45% in all on four O nearby. The Sb's 3 bonds to O, of 1.97 Å, shorten by 0.04 Å. The Sb moves 0.20 Å relative to those neighbours. Farther out, one O at 3.08 Å moves most, by 0.53 Å inwards.", "With the Fermi level at the valence-band top, the formation energy is 1.75 eV at a charge of 0. By these runs that charge is never stable.", "O₂ is taken as no richer than at 1000 K and 1 bar, and all else is at 0 K. With the Fermi level less than 0.40 eV above the valence-band top, or less than 0.87 eV below the conduction-band bottom, its energy is below zero, so it would form until it had pushed the Fermi level back.", "By this method, the last hole at a charge of +3 is bound hardly more deeply, if at all, than one that traps itself in the perfect crystal, which gains 0.41 eV with its self-interaction avoided. So it may belong or pass to the host, and that charge may not be stable. This Sb has no valence electron left to give once the defect's charge is +1, so at +3 the further holes are on the host's atoms. Only the nearest neighbours are listed, so longer bonds may be left out. In such a compound of Pb, HSE06's gap may be too wide as well as too narrow, and the levels' depths err with it. The edges' error also passes into the formation energies of charged states, and of those with a shallow or localised carrier."]}, "run_times": {"this_property": ["Our DFT code, r²SCAN single point, 8 runs: from 16 s (20 atoms, 36 k-points) to 2.4 min (80 atoms, 1 k-point, spin-polarised, charged cell) on 4 vCPUs (Intel Xeon), summing to 9.1 min.", "Our DFT code, HSE06 single point with band energies (20 atoms, 16 k-points, bands at 3 k-points): 86 s on 16 vCPUs (Intel Xeon).", "Our DFT code, r²SCAN single point with band energies (20 atoms, 64 k-points, bands at 4 k-points): 12 s on 4 vCPUs (AMD EPYC 9R45).", "Our DFT code, r²SCAN DFPT Γ-point phonons, permittivity and Born charges with their ground state (20 atoms, 36 k-points, further k-points of its own for the field's response): 4.5 min on 4 vCPUs (Intel Xeon Platinum 8375C).", "pydefect, finite-size charge corrections, 23 runs: 2 to 4 s each on 4 vCPUs (AMD EPYC), summing to 58 s.", "Our DFT code, r²SCAN single point with band energies (20 atoms, 64 k-points, bands at 14 k-points): 59 s on 4 vCPUs (Intel Xeon).", "Its runs, timed or not, include those on the perfect crystal, and any on an element, but not those behind its hull of competing phases."]}}